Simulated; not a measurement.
{"formula": "Sr2CaZn", "space_group": "P4/mmm", "property": "vacancy", "of": {"defect": "Zn vacancy", "charge": 0}, "method": {"name": "r²SCAN supercell, relaxed in a fixed cell", "program": "dft", "known_error": "In 25 pure metals the vacancy's energy was 0.3 eV from the measured one on average and up to 1.1 eV off; no alloy or metallic compound was checked, and of magnetic compounds only two oxides, whose O vacancies were 0.3 and 0.9 eV too high."}, "notes": ["It is in a supercell of 48 atoms that repeats every 12.7 Å.", "Its cell was run without spin, so no moment was looked for.", "In the compound the chemical potential of Zn is at most its element's, and wherever it is lower, the vacancy costs less by as much."], "values": {"formation_energy_with_its_atom_put_in_its_element_eV": 0.72, "the_same_with_no_atom_moved_eV": 0.74, "element_as": "hcp Zn (space group P6_3/mmc)", "change_of_net_moment_muB": null}, "structure": {"cell": {"a": 3.949, "c": 9.981}, "sites": [["Sr", "2g", 0, 0, 0.3125], ["Ca", "1c", 0.5, 0.5, 0], ["Zn", "1d", 0.5, 0.5, 0.5]], "relaxed_in": "r²SCAN", "starting_structure": "a calculated one from the Alexandria database"}, "ground_state": {"method": "r²SCAN", "program": "dft", "energy_above_hull_meV_per_atom": 39, "magnetic_order": "none"}, "notes_on_the_results": {"notes": ["Relaxing moves the nearest atoms: 8 Sr by 0.04 Å outwards; 4 Zn by 0.01 Å outwards on average.", "A learned potential (PET-OMat) gave DFT its first guess, and found no other low minimum by pushing the atoms around this vacancy."]}, "run_times": {"this_property": ["The learned potential PET-OMat, relaxations of a supercell with a vacancy (47 atoms, 1 defect position): 31 s on 16 vCPUs (AMD EPYC).", "r²SCAN relaxation in a fixed cell, 2 runs (12 k-points, 3 steps): 49 s (48 atoms) and 50 s (47 atoms) on 16 vCPUs (Intel Xeon).", "r²SCAN single point, 2 runs (4 atoms): 10 s (144 k-points) and 35 s (900 k-points) on 4 vCPUs (Intel Xeon).", "r²SCAN single point, 2 runs (47 atoms): 41 s (12 k-points) and 87 s (75 k-points) on 16 vCPUs (Intel Xeon).", "Together these used 72 vCPU-minutes.", "Its runs, timed or not, include those on the perfect crystal, but not any shared ones behind its element's energy."]}}